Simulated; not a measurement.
{"what": "Modifying a surface, as before an etch: added S, on bare Ir(111)", "coverage": "1 S atom in the cell, which is 1.3 per nm², or 1/12 for each (1×1) cell of the unreconstructed face", "series": "The coverage changes, through 1, 3, 4, 6, 9 and 12 in the cell.", "method": "Plane-wave PAW DFT in our DFT code, with a smooth cutoff centred on 570 eV, a shifted 4×4 mesh, a dipole correction, and Gaussian smearing of 0.2 eV, extrapolated to zero. Slabs and gases were relaxed in r²SCAN+rVV10. RPBE and rev-vdW-DF2 are single points on the r²SCAN+rVV10 structures and lattice, and of those only rev-vdW-DF2 has dispersion. The cell keeps the untreated lattice, so a modified layer can be strained. Energies have no zero-point, thermal or spin–orbit terms, and none is a barrier. Each slab's energy had a search for lower electronic states, spin-polarised ones included. Each gas is the lowest of a few shapes, in each functional's own lowest spin, which needn't be the measured ground state.", "starting_surface": "Ir₆₀, over 76.4 Å². The slab was cut from the bulk crystal, with 5 atomic layers. The lowest 2 are held at the bulk's places.", "search": "Basin hopping with short anneals, on the learned potentials PET-MAD-XS and PET-MAD-S (1.6), which have no spin, tried 6,267 structures, with the added atoms on the surface, in its bonds and beneath it. The lowest structures with other added elements were also tried here, first on a learned potential. The surface's own atoms could move, but none was added or lost. A structure didn't count if a molecule had come off, if two like added atoms had bonded, if one lay among the held atoms, or if it stood over 6 Å above the starting top. DFT calculated 3 of them and relaxed 2, with PET-MAD-S choosing the optimiser's steps. DFT ranked them without spin, apart from the few that had a search for lower states. The lowest in this cell needn't be the real surface's form, nor one that it can reach.", "known_errors": "This kind's check against measurements passed for structures, and missed for energies and levels. In r²SCAN+rVV10, 25 bond lengths of adatoms on metals, Si and Ge were off by a mean 1.3% (0.03 Å), and the commonest site was right in all 30 layers, though for I on Ni(100) the lowest structure was a rebuilt one, and not the measured overlayer. It overbound H, O, Cl and I on metals by a mean 12% of the bond to the free atom (0.41 eV in 14 cases, against a mark of 8%), and by 28% in the four with a halogen. On those 14, rev-vdW-DF2 erred by 12% and RPBE by 5%. They take the lowest calculated coverage, which can be below the measured one. In r²SCAN+rVV10, eight changes of a work function, ionisation energy or electron affinity were off by a mean 38% (0.51 eV, against a mark of 25%), and 11 of 12 measured signs were right. The largest error was 87% (2.6 eV), for O on diamond, where the search found a rebuilt layer that the real surface needn't have. Against nine measured enthalpies of reactions among main-group gases, the bare electronic energies were off by a mean 2% (0.16 eV) in r²SCAN+rVV10, 8% in RPBE, 5% in rev-vdW-DF2 and 2% in HSE06. Against four of tungsten's fluorides, which also lack spin–orbit coupling, r²SCAN+rVV10 overbound by a mean 7% (0.9 eV). Removal energies haven't been checked against measurements, and aren't etch rates. They can jump by several eV between coverages, with how well the hole heals. Of about 1,600 whose remaining atoms another calculation also reached, a fifth were over 10% lower with the rest in its lowest known form. RPBE's removal energies can be far below the others'. In one test each on Si, TiN and HfO₂, relaxing the slabs in RPBE at its own volume raised them by 1, 5 and 19% (up to 0.65 eV), which closed under a fifth of that difference. A second search, twice as hard and from another seed, ended over 0.05 eV a cell above or below the first in 3 of 78 plain overlayers, and in 33 of 76 rebuilt layers. Those 33 differed by a median 3% of the mean reaction energy (0.04 eV), and four by over 10%. On the same structures and one k-point, VASP differed from our DFT code by a mean 0.7% in both 173 reaction energies (0.01 eV) and 100 removal energies (0.03 eV).", "lowest_structure_in_r²SCAN+rVV10": "The added atoms lie on the surface, and break none of its back bonds.", "reaction_energies_eV (negative is downhill)": [{"reaction": "1/2 S₂(g) → S(surface)", "mean_from_the_starting_surface": {"r²SCAN+rVV10": -3.34, "RPBE": -2.58, "rev-vdW-DF2": -3.11}, "methods_on_its_sign": "they agree"}, {"reaction": "S(g) → S(surface)", "mean_from_the_starting_surface": {"r²SCAN+rVV10": -5.76, "RPBE": -4.92, "rev-vdW-DF2": -5.57}, "methods_on_its_sign": "they agree"}, {"reaction": "H₂S(g) → S(surface) + H₂(g)", "mean_from_the_starting_surface": {"r²SCAN+rVV10": -2.52, "RPBE": -1.81, "rev-vdW-DF2": -2.34}, "methods_on_its_sign": "they agree"}], "taking_off_an_atom": {"about": "The energy to take one atom of the surface into the gas, alone or with ligands from within 5 Å. PET-MAD-S ranked up to 12 unlike atoms that have enough within that reach, mostly with only their own and the nearest others, and DFT relaxed what the easiest of those left behind. That had no further search, so each value is an upper bound on its reaction's energy in this cell. A lone atom was taken from a modified site. Bonds and moves are net changes, since a like atom can drop into the hole. Only these products were tried.", "from_this_surface": [{"leaves_as": "Ir(g)", "its_unpaired_electrons_in_r²SCAN+rVV10": 3, "energy_eV": {"r²SCAN+rVV10": 9.75, "RPBE": 8.36, "rev-vdW-DF2": 9.69}, "methods_on_the_sign": "they agree", "bonds_cut": {"Ir–Ir": 9, "Ir–S": 1}, "atoms_tried": 1, "largest_move_of_the_rest_Å": 0.11}], "from_the_starting_surface": [{"leaves_as": "Ir(g)", "its_unpaired_electrons_in_r²SCAN+rVV10": 3, "energy_eV": {"r²SCAN+rVV10": 9.39, "RPBE": 8.04, "rev-vdW-DF2": 9.35}, "methods_on_the_sign": "they agree", "bonds_cut": {"Ir–Ir": 9}, "atoms_tried": 1, "largest_move_of_the_rest_Å": 0.05}]}, "the_modified_layer": {"about": "All in r²SCAN+rVV10, as means over each group. For the surface's own atoms, two numbers are the values before and after the modification. Bonds are judged by distance. A back bond joins two of the starting surface's atoms, other than H and terminal groups, and counts as broken once it's 25% longer or another atom has gone into it. ICOHP (more negative for a stronger covalent bond, and not a bond energy) and the bond order ICOBI come from our DFT code's own, still provisional projection, and compare only between bonds of the same elements. Bader's charges are left out where their basins are in doubt. Löwdin's depend on the projection, and show only trends.", "added_atoms": [{"atoms": "1 S, bonded to 3 Ir, in an fcc hollow", "height_over_those_Å": 1.64, "Bader_charge_e": -0.25, "Löwdin_charge_e": -0.09, "S–Ir": {"length_Å": 2.294, "ICOHP_eV": -3.48, "ICOBI": 0.56}}], "lowest_and_highest_added_atom_over_the_starting_top_Å": [1.71, 1.71], "mean_distance_to_the_nearest_like_added_atom_Å": {"S": 9.39}, "the_surface's_atoms": [{"atoms": "3 Ir, bonded to 1 S of the added atoms", "rise_Å": 0.07, "Bader_charge_e": [-0.07, 0.04], "change_of_Löwdin_charge_e": 0.07, "back_bonds_an_atom": {"before": 9.0, "kept": 9.0}, "kept_back_bonds": {"to": "Ir", "length_Å": [2.699, 2.734], "ICOHP_eV": [-1.53, -1.37], "ICOBI": [0.277, 0.245]}}], "broken_back_bonds_in_the_cell": 0}, "levels_eV": {"work_function_before_and_after": {"r²SCAN+rVV10": [5.65, 5.49], "RPBE": [5.36, 5.2], "rev-vdW-DF2": [5.77, 5.57]}, "its_change": {"r²SCAN+rVV10": -0.16, "RPBE": -0.16, "rev-vdW-DF2": -0.2}}, "other_structures": {"others_that_r²SCAN+rVV10_relaxed_to_within_0.01_to_0.2_eV_a_cell": 1, "some_with_other_sites_or_bonds (which needn't be the next lowest)": [{"r²SCAN+rVV10_energy_above_this_one_eV_a_cell": 0.09, "added_atoms": "1 S bonded to 3 Ir, in an hcp hollow. Broken bonds of the surface's own: 0."}]}, "structure": {"about": "Relaxed in r²SCAN+rVV10, in Cartesian Å, and without its 36 deepest atoms.", "cell": [[9.391, 0.0, 0.0], [-4.695, 8.133, 0.0], [0.0, 0.0, 28.0]], "added": ["S 0.00 0.00 12.51"], "others": ["Ir 1.60 0.00 10.86", "Ir -0.80 1.39 10.86", "Ir 3.90 6.75 10.86", "Ir 1.59 2.76 10.79", "Ir -3.10 5.38 10.79", "Ir 6.21 0.00 10.79", "Ir 6.26 2.71 10.79", "Ir -0.78 6.77 10.79", "Ir -0.78 4.07 10.79", "Ir 1.56 5.43 10.79", "Ir 3.92 4.06 10.79", "Ir 3.91 1.36 10.79", "Ir 0.78 1.35 8.64", "Ir -3.91 6.78 8.64", "Ir 7.83 0.00 8.64", "Ir 3.13 5.42 8.63", "Ir 3.13 0.00 8.62", "Ir -1.56 2.71 8.62", "Ir 0.78 4.06 8.62", "Ir 3.13 2.71 8.62", "Ir -1.57 5.42 8.62", "Ir 5.48 4.07 8.62", "Ir 0.78 6.78 8.62", "Ir 5.48 1.35 8.62"]}, "second_code": {"method": "r²SCAN+rVV10 single points on the same structures, in our DFT code and in VASP (600 eV), in eV. Both use one k-point, so they compare the codes and aren't converged values.", "1/2 S₂(g) → S(surface)": {"our DFT code": -3.32, "VASP": -3.3}}, "run_times": ["r²SCAN+rVV10 relaxation of the starting surface in our DFT code, with other functionals' single points (60 atoms): 1,848 s on 16 vCPUs (AMD EPYC).", "r²SCAN+rVV10 relaxations of a gas in our DFT code, with other functionals' single points, 5 runs (1 to 3 atoms): 29 to 1,211 s each on 8 vCPUs (AMD EPYC).", "relaxations with the treatment undone, on the learned potential PET-MAD-S (1.6): 75 s on 32 vCPUs (Intel Xeon).", "r²SCAN+rVV10 relaxations of the surfaces that products leave behind, in our DFT code, with other functionals' single points, 2 runs (59 to 60 atoms): 996 to 1,747 s each on 32 vCPUs (AMD EPYC, Intel Xeon).", "basin hopping on the learned potentials PET-MAD-XS and PET-MAD-S (1.6), 2 runs (61 atoms): 558 to 695 s each on 16 vCPUs (AMD EPYC, Intel Xeon).", "r²SCAN+rVV10 relaxations of a coverage's candidates in our DFT code, with other functionals' single points (61 atoms): 1,614 s on 32 vCPUs (AMD EPYC).", "relaxations with a learned potential, and not DFT (61 atoms): 1 s on one shared H100.", "single point with r²SCAN+rVV10 in our DFT code, 2 runs (60 to 61 atoms): 608 to 642 s each on 16 vCPUs (AMD EPYC 9755)."]}